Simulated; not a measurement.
{"formula": "Hf2TiPd4Sb4", "space_group": "I-42m", "property": "infrared spectrum", "method": {"name": "r²SCAN, from the harmonic vibrations at Γ and the Born charges", "program": "dft", "known_error": "In our tests of r²SCAN on 200 measured infrared and Raman lines of 41 crystals, half of the frequencies were within 1.6% and nine in ten within 7%, soft ones worst, but no intensity was compared with a measurement."}, "notes": ["By symmetry, the optical modes are 3A1 + 2B1, seen in Raman spectra alone; 5B2 + 9E, seen in both Raman and infrared spectra; and 2A2, seen in neither.", "Only a few kinds of bond are examined in naming a mode's motion, so it may also stretch others.", "The lines are at their harmonic, transverse frequencies. Stability away from Γ wasn't calculated. Intensities are areas, averaged over directions and for a mole of the formula as it's written. A relative one has the largest as 100, and is null where symmetry forbids the line. Brackets give the direction of the field that is absorbed. Only the main shares of the kinetic energy are given.", "The values leave out spin–orbit coupling."], "caution": "The crystal's structure or ground state is in some doubt; see the notes after the results.", "structure": {"cell": {"a": 6.278, "c": 12.354}, "sites": [["Hf", "4d", 0, 0.5, 0.25], ["Ti", "2a", 0, 0, 0], ["Pd", "8i", 0.2343, 0.2343, 0.1268], ["Sb", "4c", 0, 0.5, 0], ["Sb", "4e", 0, 0, 0.2635]], "relaxed_in": "r²SCAN", "starting_structure": "a calculated one from the Open Quantum Materials Database"}, "values": {"infrared_active_lines": 14, "strongest_line_cm-1": 231, "its_intensity_km_per_mol": 512, "total_intensity_km_per_mol": 1698, "highest_polar_longitudinal_frequency_cm-1": 239, "lines": [{"frequency_cm-1": 93, "symmetry": "E (⊥ c)", "relative_intensity": 1, "raman_active": true, "kinetic_energy": "Sb 42%, Hf 30%, Pd 28%"}, {"frequency_cm-1": 95, "symmetry": "A1", "relative_intensity": null, "raman_active": true, "kinetic_energy": "Sb 68%, Pd 32%"}, {"frequency_cm-1": 102, "symmetry": "E (⊥ c)", "relative_intensity": 0, "raman_active": true, "kinetic_energy": "Pd 48%, Sb 45%"}, {"frequency_cm-1": 111, "symmetry": "B2 (∥ c)", "relative_intensity": 0, "raman_active": true, "kinetic_energy": "Sb 58%, Hf 34%"}, {"frequency_cm-1": 113, "symmetry": "E (⊥ c)", "relative_intensity": 0, "raman_active": true, "kinetic_energy": "Sb 48%, Hf 33%, Pd 19%"}, {"frequency_cm-1": 118, "symmetry": "B1", "relative_intensity": null, "raman_active": true, "kinetic_energy": "Hf 75%, Pd 25%"}, {"frequency_cm-1": 120, "symmetry": "A2", "relative_intensity": null, "raman_active": false, "kinetic_energy": "Sb 51%, Pd 49%"}, {"frequency_cm-1": 128, "symmetry": "E (⊥ c)", "relative_intensity": 13, "raman_active": true, "kinetic_energy": "Hf 54%, Sb 27%, Pd 18%"}, {"frequency_cm-1": 140, "symmetry": "E (⊥ c)", "relative_intensity": 0, "raman_active": true, "kinetic_energy": "Sb 62%", "motion": "stretches Pd–Sb"}, {"frequency_cm-1": 148, "symmetry": "B2 (∥ c)", "relative_intensity": 15, "raman_active": true, "kinetic_energy": "Pd 86%"}, {"frequency_cm-1": 164, "symmetry": "A1", "relative_intensity": null, "raman_active": true, "kinetic_energy": "Pd 96%", "motion": "stretches Pd–Sb"}, {"frequency_cm-1": 171, "symmetry": "B1", "relative_intensity": null, "raman_active": true, "kinetic_energy": "Pd 75%, Hf 25%"}, {"frequency_cm-1": 179, "symmetry": "B2 (∥ c)", "relative_intensity": 4, "raman_active": true, "kinetic_energy": "Sb 73%, Hf 20%"}, {"frequency_cm-1": 182, "symmetry": "A1", "relative_intensity": null, "raman_active": true, "kinetic_energy": "Pd 72%, Sb 28%", "motion": "stretches Pd–Sb"}, {"frequency_cm-1": 183, "symmetry": "E (⊥ c)", "relative_intensity": 19, "raman_active": true, "kinetic_energy": "Sb 59%, Pd 32%", "motion": "stretches Pd–Sb"}, {"frequency_cm-1": 187, "symmetry": "B2 (∥ c)", "relative_intensity": 50, "raman_active": true, "kinetic_energy": "Pd 63%, Sb 27%", "motion": "stretches Pd–Sb"}, {"frequency_cm-1": 193, "symmetry": "E (⊥ c)", "relative_intensity": 77, "raman_active": true, "kinetic_energy": "Pd 58%, Sb 25%, Hf 16%", "motion": "stretches Pd–Sb"}, {"frequency_cm-1": 201, "symmetry": "A2", "relative_intensity": null, "raman_active": false, "kinetic_energy": "Pd 51%, Sb 49%", "motion": "stretches Pd–Sb"}, {"frequency_cm-1": 203, "symmetry": "E (⊥ c)", "relative_intensity": 19, "raman_active": true, "kinetic_energy": "Sb 46%, Pd 36%, Hf 17%", "motion": "stretches Pd–Sb"}, {"frequency_cm-1": 231, "symmetry": "E (⊥ c)", "relative_intensity": 100, "raman_active": true, "kinetic_energy": "Ti 76%"}, {"frequency_cm-1": 232, "symmetry": "B2 (∥ c)", "relative_intensity": 31, "raman_active": true, "kinetic_energy": "Ti 83%"}]}, "ground_state": {"method": "r²SCAN", "program": "dft", "energy_above_hull_meV_per_atom": 4, "magnetic_order": "none"}, "notes_on_the_results": {"notes": ["The Born charges, as means over directions and each element's atoms, are 2.83 for Hf, 2.58 for Ti, −2.88 for Pd and 0.82 for Sb. A line's dipole needn't follow from the mean Born charges, since their principal values run from 1.86 to 2.95 for Ti and from 0.31 to 1.35 for Sb.", "The remaining notes are on the crystal's structure and ground state.", "Without spin–orbit coupling, a narrow gap in r²SCAN of a compound of Sb, Te, Hg or Tl can be too wide as well as too narrow."]}, "run_times": {"this_property": ["r²SCAN DFPT Γ-point phonons, permittivity and Born charges with their ground state (11 atoms, 5×5×5 k-mesh, further k-points of its own for the field's response): 1.8 min on 16 vCPUs (Intel Xeon)."]}}